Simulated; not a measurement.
{"formula": "Na2CeCu2S4", "space_group": "C2/m", "property": "effective masses", "method": {"name": "r²SCAN without spin–orbit coupling or phonons, as the bare bands' conductivity masses, averaged over each edge's carriers at 300 K", "program": "The DFT code and BoltzTraP2 26.3.1"}, "notes": ["A carrier's mass is the harmonic mean over directions.", "The distance to the next band is the least at one k-point, among the states within 0.1 eV of the edge.", "Values are capped at 50 mₑ. A heavier mass is only rough, and the interpolation's noise can make it far too light.", "Coordinates of k are in the reciprocal axes of the conventional cell.", "The remaining notes are on the crystal's structure and ground state.", "r²SCAN leaves the 4f electron of trivalent Ce at the Fermi level, which can make an insulator a metal. A partly filled 4f shell has several states in r²SCAN, and a calculation can end in one that is up to 0.1 eV per atom above the lowest.", "r²SCAN puts Cu's and Ag's filled d levels too high, so such a compound's gap is typically 0.6 to 1.1 eV too narrow, and can close."], "caution": "Some of these results are doubtful; see the notes after them.", "values": {"electron_mass_mₑ": 22, "electron_masses_by_direction_mₑ": {"along b": 8.4, "at 4° from c": "over 50", "at 4° from the normal to the bc plane": "over 50"}, "electron_density_of_states_mass_mₑ": 27, "effective_density_of_conduction_states_at_300_K_per_cm3": 3.5e+21, "conduction_bottom_at": "zone-boundary point k = (0.5, 0.5, 0)", "distance_to_the_next_conduction_band_eV": 0.0, "hole_mass_mₑ": 1.4, "hole_masses_by_direction_mₑ": {"along b": 0.49, "at 22° from c": 14, "at 16° from [101]": 36}, "hole_density_of_states_mass_mₑ": 4.0, "effective_density_of_valence_states_at_300_K_per_cm3": 2e+20, "valence_top_at": "Γ", "distance_to_the_next_valence_band_eV": 0.33}, "structure": {"cell": {"a": 14.146, "b": 3.88, "c": 7.261, "beta": 114.24}, "sites": [["Na", "4i", 0.1347, 0, 0.5657], ["Ce", "2a", 0, 0, 0], ["Cu", "4i", 0.318, 0, 0.012], ["S", "4i", 0.2115, 0, 0.1949], ["S", "4i", 0.4862, 0, 0.2536]], "relaxed_in": "r²SCAN", "starting_structure": "a calculated one from the Alexandria database"}, "ground_state": {"method": "r²SCAN", "program": "dft", "energy_above_hull_meV_per_atom": 1, "magnetic_order": "none"}, "notes_on_the_results": {"notes": ["Electrons, whose edge lies at the zone-boundary point k = (0.5, 0.5, 0): 8.44 mₑ along b, 77 at 4° from c and 470 at 4° from the normal to the bc plane, with a harmonic mean of 22.4. Their density-of-states mass, with all bands and valleys, is 26.9 mₑ. At the edge's own wavevector, the next band lies 0.06 eV higher. Among the states within 0.1 eV of the edge, that vertical distance falls to zero.", "HSE06 puts the conduction bottom near k = (0.33, 0.33, 0), so the electrons' masses may differ from these.", "The gap of these bands, 0.37 eV, is well under HSE06's with spin–orbit coupling, 1.18, so their edges may be other states than the real ones, or have other shapes.", "The conduction band may be cerium's 4f, which r²SCAN misplaces.", "The remaining notes are on the crystal's structure and ground state.", "Its Ce comes out tetravalent, with no moment, which is doubtful in a compound without N, O, F or Cl: in our tests Ce was trivalent in all 30 such compounds that had a gap and a measured structure, though most of their formulas ask for that. So the real crystal, if it exists, may have moments on Ce, and then a narrower gap or none, whatever the method's usual error."], "on_the_method": {"known_error": "We have no test on bands as narrow as its electrons', whose masses depend strongly on the functional, and whose real carriers often hop as small polarons."}}, "run_times": {"this_property": ["r²SCAN single point with band energies, 5 runs (9 atoms, 135 k-points): from 5 s (bands at 95 k-points) to 21 s (bands at 297 k-points) on 16 vCPUs, summing to 59 s.", "r²SCAN single point with band energies (9 atoms, 135 k-points, bands at 1 k-point): 18 s on 4 vCPUs (Intel Xeon).", "BoltzTraP2, band interpolation and Boltzmann transport (9 atoms, 9 bands, 607 irreducible k-points): 11 s on 4 vCPUs (AMD EPYC).", "Together these used 18 vCPU-minutes."]}}